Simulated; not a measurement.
{"formula": "Tl2PuSnSe4", "space_group": "P2/m", "property": "Mössbauer parameters", "of": {"nucleus": "119Sn"}, "method": {"name": "r²SCAN+rVV10", "program": "dft", "known_error": "In our tests its isomer shifts missed 27 measured ones by 0.12 mm/s on average, and its splittings were typically a quarter off, and too large for tin(II)."}, "notes": ["The parameters are for atoms at rest. Velocities are for the γ ray of 23.87 keV. The splitting has the sign of eQVzz, for the excited level's tabulated quadrupole moment Q of −132 mb (Stone, IAEA, INDC(NDS)-0833, 2021).", "The hyperfine field rests on the calculated magnetic order, leaves out its orbital and dipolar parts, and isn't given as a value. At Sb in Pd₂MnSb it was 15% too large (Phys. Rev. C 13, OSTI 7362589).", "The isomer shift is against CaSnO₃ or SnO₂, from the density at the nucleus by a straight line that is fitted to the measured shifts of 27 sites. How well it ranks similar crystals hasn't been tested.", "Spin–orbit coupling is left out, which can move the gradients at and beside Tl, Pu and Sn. In our tests it moved some heavy elements' by next to nothing, and Bi's in Bi₂Se₃ by over half.", "The gradients are those of the magnetic state, whose order, uneven filling of the orbitals or slight distortion can give a site a gradient or an asymmetry that the structure's symmetry forbids.", "The remaining notes are on the crystal's structure and ground state.", "A partly filled 5f shell has several states in r²SCAN, and a calculation can end in one that is up to 0.1 eV per atom above the lowest, with another gap and another ranking of the magnetic orders.", "r²SCAN puts the filled 5f levels of plutonium too high and the empty ones too low, which can close a gap.", "r²SCAN+rVV10 can give a metal moments that are too large, or that the real one lacks, and can choose the wrong order."], "caution": "The crystal's structure or ground state is in some doubt; see the notes after the results.", "values": {"sites": {"Sn": {"isomer_shift_mm_per_s": 3.41, "quadrupole_splitting_mm_per_s": -0.15, "Vzz_1e21_V_per_m2": 1.74, "asymmetry": 0.28, "Vzz_axis": "at 19° to its shortest bond (to Se)", "contact_hyperfine_field_T": null}}}, "structure": {"cell": {"a": 7.412, "b": 4.183, "c": 7.856, "beta": 107.67}, "sites": [["Tl", "1a", 0, 0, 0], ["Tl", "1e", 0.5, 0.5, 0], ["Pu", "1f", 0, 0.5, 0.5], ["Sn", "1g", 0.5, 0, 0.5], ["Se", "2m", 0.2307, 0, 0.7073], ["Se", "2n", 0.2525, 0.5, 0.2892]], "relaxed_in": "r²SCAN+rVV10", "starting_structure": "a calculated one from the Alexandria database"}, "ground_state": {"method": "r²SCAN+rVV10", "program": "dft", "energy_above_hull_meV_per_atom": 28, "magnetic_order": "antiferromagnetic"}, "notes_on_the_results": {"notes": ["At Sn the calculation gives a contact hyperfine field of zero.", "By Löwdin's projections, Sn's valence shell holds 1.79 s and 1.73 p electrons, of which the p orbital along the axis of Vzz holds 0.56 electrons, and the two across it 0.58 each on average. These counts move charge from anions to cations, so they compare only between sites with like neighbours, and to about 0.03 electron. In our tests an imbalance of under 0.2 electron followed the gradient poorly. In a few test crystals an s electron was worth about +3.6 mm/s of shift, and a p electron −0.4.", "The remaining notes are on the crystal's structure and ground state.", "The ground state's moments on plutonium are the spins alone, without the orbital moments that spin–orbit coupling brings. The real moments on plutonium, and their order, may be quite different, or they may vanish."]}, "run_times": {"this_property": ["r²SCAN+rVV10 single point with electric field gradients (16 atoms, 448 k-points, spin-polarised): 10 min on 32 vCPUs (Intel Xeon).", "r²SCAN+rVV10 single point with electric field gradients (16 atoms, 196 k-points, spin-polarised): 3.5 min on 16 vCPUs (Intel Xeon).", "r²SCAN+rVV10 single point (16 atoms, 196 k-points, spin-polarised): 5.2 min on 16 vCPUs (Intel Xeon).", "Together these used 7.9 vCPU-hours."]}}